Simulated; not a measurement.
{"formula": "C12H22O4Pb", "space_group": "P-1", "property": "spin–orbit splittings at the band edges", "method": {"name": "r²SCAN with spin–orbit coupling", "program": "dft", "known_error": "In our tests on 11 semiconductors with no atom heavier than tellurium, r²SCAN's split-off energies were typically 5% under the measured ones (in Carrier and Wei, arXiv:cond-mat/0403409), while its gaps are usually too narrow, and its spin splittings have had only one test against measurement (Sakano et al., arXiv:1205.3005)."}, "notes": ["The bands, and so the gap, were made self-consistent with spin–orbit coupling, with no atom moved.", "The crystal has an inversion, which with time reversal keeps every level twofold, so no band's spins are split.", "Coordinates of k are in the reciprocal axes of the conventional cell.", "The remaining notes are on the crystal's structure and ground state.", "The gap in r²SCAN+rVV10 is typically 20 to 30% too narrow, by our tests.", "With spin–orbit coupling a gap in r²SCAN+rVV10 is usually too narrow, so it needn't be nearer the real one than the gap without."], "structure": {"cell": {"a": 4.591, "b": 7.131, "c": 20.38, "alpha": 86.55, "beta": 85.18, "gamma": 89.7}, "sites": [["Pb", "2i", 0.2207, 0.2521, 0.4647], ["H", "2i", 0.05, 0.4367, 0.2256], ["H", "2i", 0.0311, 0.3067, -0.0074], ["H", "2i", 0.111, 0.4504, 0.099], ["H", "2i", 0.1867, 0.8708, 0.9638], ["H", "2i", 0.1269, 0.6909, 0.301], ["H", "2i", 0.1873, 0.208, 0.2261], ["H", "2i", 0.1577, 0.7205, 0.1744], ["H", "2i", 0.2302, 0.8895, 0.8371], ["H", "2i", 0.2343, 0.2175, 0.0999], ["H", "2i", 0.2808, 0.9114, 0.7123], ["H", "2i", 0.2473, 0.9256, 0.2993], ["H", "2i", 0.3073, 0.6355, 0.9659], ["H", "2i", 0.2421, 0.1537, 0.8908], ["H", "2i", 0.2935, 0.9493, 0.1742], ["H", "2i", 0.2844, 0.1714, 0.7651], ["H", "2i", 0.3611, 0.6588, 0.8387], ["H", "2i", 0.3376, 0.1679, 0.6369], ["H", "2i", 0.4228, 0.6867, 0.7127], ["H", "2i", 0.4436, 0.8158, 0.0666], ["H", "2i", 0.3946, 0.379, 0.8929], ["H", "2i", 0.4306, 0.4094, 0.6392], ["H", "2i", 0.4222, 0.4, 0.7645], ["C", "2i", 0.0155, 0.7107, 0.7749], ["C", "2i", 0.0366, 0.3043, 0.0994], ["C", "2i", 0.0864, 0.736, 0.6494], ["C", "2i", 0.1141, 0.7252, 0.963], ["C", "2i", 0.16, 0.7425, 0.8378], ["C", "2i", 0.216, 0.7635, 0.7135], ["C", "2i", 0.2774, 0.7514, 0.4224], ["C", "2i", 0.3221, 0.7794, 0.2991], ["C", "2i", 0.3602, 0.8015, 0.1737], ["C", "2i", 0.4485, 0.2302, 0.8894], ["C", "2i", 0.4816, 0.7331, 0.3611], ["C", "2i", 0.5121, 0.7481, 0.2358], ["O", "2i", 0.1721, 0.9099, 0.4348], ["O", "2i", 0.1705, 0.3269, 0.3495], ["O", "2i", 0.2106, 0.6066, 0.4602], ["O", "2i", 0.2324, 0.7796, 0.5949]], "relaxed_in": "r²SCAN+rVV10", "starting_structure": "a measured one from the Crystallography Open Database"}, "values": {"r²SCAN_gap_without_the_coupling_eV": 4.66, "r²SCAN_gap_with_the_coupling_eV": 4.38, "valence_top_at": "near k = (−0.33, 0.5, 0.33)", "conduction_bottom_at": "near k = (0, 0.29, −0.04)", "valence_spin_splitting_meV": 0, "valence_spin_splitting_coefficient_α_eV_Å": 0, "conduction_spin_splitting_meV": 0, "conduction_spin_splitting_coefficient_α_eV_Å": 0}, "ground_state": {"method": "r²SCAN+rVV10", "program": "dft", "energy_above_hull_meV_per_atom": 56, "magnetic_order": "none"}, "notes_on_the_results": {"notes": ["Without the coupling, neither edge is a threefold level that lies clear of the other bands, so no split-off energy is given."]}, "run_times": {"this_property": ["r²SCAN single point, 2 runs (78 atoms): 16 s (18 k-points) and 26 s (64 k-points) on 16 vCPUs (AMD EPYC).", "r²SCAN single point with band energies, 2 runs (78 atoms, 18 k-points): 17 s (bands at 43 k-points) and 26 s (bands at 65 k-points) on 16 vCPUs (AMD EPYC).", "r²SCAN+SOC single point with band energies (78 atoms, 18 k-points, with a search for the band edges over many further k-points): 43 s on 16 vCPUs (AMD EPYC).", "Together these used 34 vCPU-minutes."]}}